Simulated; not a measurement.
{"formula": "Zr2NiSi", "space_group": "Amm2", "property": "magnetic ground state among collinear orders", "method": {"name": "r²SCAN", "program": "dft", "known_error": "On metals of V to Ni other than oxides and halides in our tests, it told rightly whether a magnet has a net moment or is an antiferromagnet in 82 of 96, made strong magnets' net moments 14% too large on average, and gave moments to 13 of 22 that have no magnetic order. Its competing phases and elements may have used any of our builds. Put on one zero, their energies agreed within 0.13 meV per atom in nine of ten, but about one magnetic run in fifty ended in another state."}, "notes": ["The moments are spins alone, and a site's is that within a sphere whose radius is about 0.4 of its atom's shortest bond.", "A label such as Zr1 counts that element's sites, in the structure's order.", "Moments that are too large can reverse the polarisation's sign, as they do in iron.", "In our tests r²SCAN made most magnetic metals' net moments too large, a few by over half. A weak moment can be several times too large, and even a large one may not be real."], "caution": "Some of these results are doubtful; see the notes after them.", "structure": {"cell": {"a": 3.759, "b": 3.72, "c": 9.984}, "sites": [["Zr", "2a", 0, 0, 0], ["Zr", "2b", 0.5, 0, 0.2902], ["Ni", "2a", 0, 0, 0.7185], ["Si", "2b", 0.5, 0, 0.5743]], "relaxed_in": "r²SCAN", "starting_structure": "a calculated one from the Alexandria database"}, "values": {"magnetic_order": "ferromagnetic", "kind_of_order_is_decided_in_this_method": false, "net_moment_μB_per_formula_unit": 0.77, "magnetisation_T": 0.13, "site_moments_μB": {"Zr1": 0.12, "Zr2": 0.14, "Ni": 0.2}, "spin_polarisation_at_fermi_level_percent": -7, "list_of_orders": [{"order": "parallel spins", "energy_meV_per_magnetic_atom": 0}, {"order": "no moments", "energy_meV_per_magnetic_atom": 2.8}]}, "ground_state": {"method": "r²SCAN", "program": "dft", "energy_above_hull_meV_per_atom": 57}, "notes_on_the_results": {"notes": ["By their coarse meshes of k-points, the list's energies can be several meV off.", "The polarisation is averaged over about 0.1 eV, and is negative since it favours the minority spin.", "Another structure of this formula, one from Alexandria in space group P2_1/m, lies 10 meV per atom below the crystal.", "The magnetic order is undecided, since the lowest states are too close to rank with confidence. One of them has no moments, and the values are for another. DFT often gives a metal weak moments that the real one lacks, so this one's may not be real.", "This is the lowest state found from seven collinear starts. The list's distances and energies, per Zr or Ni atom, are from rougher runs with fewer k-points, on the structure relaxed from parallel spins. With the two compared states relaxed and with the full k-points, the best other state lies 1.9 meV per Zr or Ni atom higher."]}}